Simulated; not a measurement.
{"material": "amorphous Ge₄₄Te₃₂Se₂₄", "family": "selector and phase-change alloys", "design": {"base": "Ge", "second": "Se", "second_percent": 24, "third": "Te", "third_percent": 32, "fourth": null, "fourth_percent": 0}, "nominal_atomic_percent": {"Ge": 44.0, "Se": 24.0, "Te": 32.0}, "method": "One cell of this glass, which learned potentials quenched from the melt and DFT then relaxed. One cell's values scatter about the glass's. The melts were cooled under a load, which was chosen to bring six trial glasses near their measured densities. So fast a quench leaves more disorder than a real glass has, and the composition may really crystallise or unmix. VASP then calculated the cells in r²SCAN+rVV10 at one k-point, without spin. A cell counts as relaxed if no force is over 0.15 eV/Å. A learned potential proposes how the ions follow a strain or a field, and directions in which it slides are pinned. That can leave one cell's modulus a fifth too high. The moduli are Voigt's averages, an upper bound. Neighbours are counted within 0.4 Å of the sum of their covalent radii but not across four-membered rings, and their means are over the atoms. The mean bond length averages each kind of bond's median. The formation energy is from the elements' crystals and molecules, whose runs had their own cutoff and k-meshes, with no correction. The electrons' responses are plain r²SCAN's. The spectrum is of independent electrons on a finer mesh, with the empty bands raised by HSE06's shift. Tauc's line is fitted where α is 100,000 to 400,000 per cm. The index is at 1550 nm, from that spectrum alone. The index leaves out the defects' absorption, below the Tauc gap or under 0.25 eV in r²SCAN. A nearly gapless cell's index can be a fifth from the others'.", "check_against_measurements": {"summary": "Against measurements on chalcogenide films and glasses, this method's mean error, and its root-mean-square error in a change, were: density 3% low and 4% (32 cases, and 1 with no value); Young's modulus 14% low and 20% (32 cases); index 7% high and 11% (18 cases); dielectric constant κ 4% high and 24% (8 cases, and 2 with no value); Tauc gap 22% low and 29% (27 cases). Over amorphous materials of all sorts, they were 1% high and 2% for 50 bond lengths, and 1% high and 13% for 53 coordination numbers. Between like materials the Tauc gap did no better than predicting no change. There were too few cases to judge dielectric constant κ. No formation energy or thermal conductivity was compared.", "properties": {"density": {"bar": "met", "least_change_taken_as_resolved": "10%"}, "Young's modulus": {"bar": "missed, with an error in a change of 20%, against a bar of 13% and 44% for predicting no change", "least_change_taken_as_resolved": "22%"}, "refractive index": {"bar": "missed, with an error in a change of 11%, against a bar of 3.5% and 22% for predicting no change", "least_change_taken_as_resolved": "13%"}, "mean bond length": {"bar": "missed, with an error in a change of 2.7% among films, against a bar of 2% and 22% for predicting no change", "least_change_taken_as_resolved": "4%"}, "mean coordination number": {"bar": "missed, with an error in a change of 13% (15% among films), against a bar of 10% and 69% for predicting no change", "least_change_taken_as_resolved": "17%"}}, "failed": {"Tauc gap, between like materials": "an error in a change of 29%, against a bar of 9% and 24% for predicting no change"}}, "atoms_in_the_cell": {"Ge": 44, "Se": 24, "Te": 32}, "density_g_per_cm3": 5.15, "youngs_modulus_gpa": 24.439, "mean_coordination": 2.92, "mean_bond_length_angstrom": 2.62, "formation_energy_ev_per_atom": -0.025, "bulk_modulus_gpa": 20.339, "shear_modulus_gpa": 9.402, "failures": [], "structure_from_the_learned_potential": {"cubic_cell_side_angstrom": 14.271, "positions_angstrom": {"Ge": [[3.231, 12.58, 3.882], [12.309, 12.005, 9.165], [6.587, 5.605, 4.97], [14.132, 13.127, 3.947], [5.343, 13.837, 13.126], [11.25, 6.911, 10.942], [13.934, 6.338, 13.853], [0.824, 5.296, 11.219], [4.961, 1.026, 10.122], [10.846, 13.239, 13.268], [3.508, 3.888, 4.404], [9.051, 4.533, 11.816], [0.008, 9.579, 0.675], [0.422, 3.883, 7.448], [6.122, 3.335, 12.77], [7.36, 8.623, 13.53], [4.398, 8.489, 9.242], [5.432, 10.98, 1.091], [9.174, 12.378, 5.929], [2.983, 13.812, 1.672], [8.872, 10.876, 2.223], [6.571, 7.43, 2.827], [12.101, 6.456, 2.42], [13.012, 9.595, 8.826], [1.495, 11.291, 7.731], [6.576, 11.43, 3.313], [10.913, 1.087, 7.449], [8.675, 2.143, 4.531], [12.549, 2.691, 10.102], [0.185, 9.672, 3.202], [14.043, 13.29, 10.517], [14.216, 0.159, 14.032], [11.061, 0.03, 2.394], [1.47, 1.249, 10.135], [3.9, 2.848, 2.081], [3.141, 8.464, 12.314], [9.728, 5.516, 2.847], [9.618, 9.758, 9.174], [3.595, 5.865, 7.183], [11.656, 4.953, 9.425], [1.244, 5.788, 2.649], [8.369, 8.929, 5.679], [8.317, 1.805, 9.985], [4.05, 12.157, 9.9]], "Se": [[8.787, 0.251, 2.983], [10.997, 5.429, 12.827], [1.492, 7.546, 0.799], [13.273, 11.087, 4.742], [13.162, 12.451, 12.681], [8.6, 2.324, 12.541], [10.349, 11.613, 10.459], [12.26, 8.07, 0.544], [13.827, 1.754, 8.226], [5.31, 9.331, 11.264], [13.358, 4.655, 1.368], [11.13, 8.625, 7.742], [11.478, 12.879, 7.035], [2.296, 7.659, 10.04], [6.184, 9.273, 4.499], [9.278, 4.42, 9.346], [12.852, 5.466, 7.441], [1.736, 13.838, 5.212], [10.003, 10.32, 4.573], [5.663, 6.84, 8.133], [10.953, 0.91, 10.08], [0.433, 12.7, 1.652], [7.143, 5.637, 12.607], [3.579, 1.059, 12.087]], "Te": [[8.794, 7.954, 10.79], [7.715, 10.723, 7.702], [9.41, 6.267, 5.443], [8.132, 1.133, 6.917], [13.823, 7.3, 4.295], [12.584, 0.891, 4.289], [0.94, 3.396, 4.933], [2.746, 9.986, 3.85], [3.678, 6.498, 4.218], [1.436, 11.206, 10.508], [4.981, 8.407, 0.844], [4.201, 5.03, 0.708], [11.323, 11.86, 1.422], [10.832, 3.631, 4.628], [0.664, 8.79, 7.349], [3.4, 5.666, 12.255], [3.403, 11.956, 13.958], [5.864, 3.423, 9.962], [1.543, 1.826, 1.746], [13.144, 8.624, 11.301], [7.052, 3.672, 3.153], [3.436, 0.095, 8.244], [7.528, 11.445, 13.85], [4.996, 3.578, 6.518], [14.13, 2.767, 12.159], [5.504, 13.1, 5.055], [5.48, 0.83, 1.451], [11.751, 1.34, 0.256], [8.904, 8.245, 1.608], [2.341, 3.989, 9.234], [4.119, 10.588, 7.653], [6.897, 13.599, 10.476]]}}, "structure_relaxed_by_dft": {"cubic_cell_side_angstrom": 14.355, "positions_angstrom": {"Ge": [[3.235, 12.59, 3.667], [12.418, 12.128, 9.327], [6.54, 5.594, 4.97], [14.224, 13.111, 4.045], [5.348, 13.956, 13.236], [11.313, 7.022, 10.998], [14.014, 6.391, 13.965], [0.674, 5.298, 11.157], [4.95, 1.083, 10.258], [10.996, 13.276, 13.381], [3.566, 3.777, 4.437], [9.144, 4.51, 12.001], [0.17, 9.549, 0.784], [0.472, 3.922, 7.451], [6.143, 3.34, 13.175], [7.224, 8.721, 13.477], [4.343, 8.675, 9.17], [5.585, 11.217, 1.253], [9.357, 12.243, 5.444], [2.811, 13.848, 1.418], [8.803, 10.86, 1.948], [6.648, 7.485, 2.711], [12.116, 6.563, 2.477], [13.148, 9.725, 8.959], [1.484, 11.534, 7.693], [7.191, 11.68, 3.969], [11.101, 0.952, 7.459], [8.748, 2.112, 4.493], [12.602, 2.693, 10.22], [0.308, 9.665, 3.321], [14.032, 13.506, 10.684], [0.046, 0.192, 14.293], [11.072, 14.291, 2.411], [1.449, 1.323, 10.214], [3.834, 2.786, 2.059], [2.685, 8.842, 12.221], [9.724, 5.513, 2.862], [9.687, 9.88, 9.171], [3.598, 5.926, 7.169], [11.737, 4.984, 9.552], [1.186, 5.712, 2.714], [8.492, 8.849, 5.689], [8.394, 1.854, 10.156], [4.056, 12.327, 10.018]], "Se": [[8.786, 0.343, 2.775], [11.037, 5.605, 12.945], [1.581, 7.45, 0.848], [13.407, 11.046, 4.871], [13.343, 12.537, 12.862], [8.874, 2.26, 12.65], [10.449, 11.615, 10.604], [12.385, 8.213, 0.63], [13.915, 1.798, 8.334], [4.991, 9.547, 11.294], [13.348, 4.753, 1.406], [11.286, 8.701, 7.852], [11.734, 12.877, 7.185], [2.167, 7.722, 9.77], [6.39, 9.315, 4.479], [9.336, 4.458, 9.524], [12.883, 5.437, 7.514], [1.809, 13.792, 5.208], [10.141, 10.062, 4.42], [5.65, 7.024, 8.119], [10.993, 0.892, 10.113], [0.316, 12.666, 1.734], [7.256, 5.584, 12.931], [3.535, 1.002, 12.211]], "Te": [[8.81, 8.036, 10.778], [7.937, 10.896, 7.49], [9.385, 6.196, 5.509], [8.287, 0.994, 6.808], [13.914, 7.308, 4.356], [12.523, 0.696, 4.414], [0.949, 3.269, 4.864], [2.836, 9.966, 4.025], [3.683, 6.4, 4.251], [1.426, 11.455, 10.527], [4.994, 8.601, 0.893], [4.354, 4.842, 0.562], [11.309, 11.814, 1.473], [10.924, 3.597, 4.479], [0.784, 8.894, 7.464], [3.223, 6.18, 11.982], [3.637, 11.872, 13.879], [5.844, 3.489, 10.288], [1.343, 2.043, 1.961], [13.301, 8.728, 11.4], [7.062, 3.617, 3.169], [3.385, 0.221, 8.345], [7.648, 11.49, 13.821], [5.056, 3.617, 6.616], [14.178, 2.821, 12.313], [5.361, 13.239, 5.04], [5.379, 0.721, 1.462], [11.866, 1.299, 0.336], [8.929, 8.237, 1.351], [2.329, 3.991, 9.337], [4.158, 10.849, 7.665], [6.878, 13.678, 10.51]]}}, "run_times": ["melt and quench on a learned NEP in LAMMPS, and an anneal on PET-MAD-S 1.6, 6 runs (100 atoms): 733 to 1,228 s each on 4 vCPUs (AMD EPYC, Intel Xeon).", "r²SCAN+rVV10 relaxation in VASP, 6 runs (100 atoms): 420 to 1,718 s each on 16 vCPUs (AMD EPYC, Intel Xeon).", "r²SCAN response to a field in VASP, 3 runs (100 atoms): 1,274 to 1,942 s each on 16 vCPUs (AMD EPYC, Intel Xeon).", "r²SCAN+rVV10 force constants in VASP, 3 runs (100 atoms): 475 to 529 s each on 16 vCPUs (AMD EPYC, Intel Xeon).", "r²SCAN+rVV10 elastic constants in VASP, 6 runs (100 atoms): 936 to 1,248 s each on 16 vCPUs (AMD EPYC).", "HSE06 levels in VASP, 4 runs (100 atoms): 232 to 259 s each on 16 vCPUs (AMD EPYC).", "r²SCAN optical spectrum in VASP, 4 runs (100 atoms): 631 to 716 s each on 16 vCPUs (AMD EPYC).", "r²SCAN response to a field in VASP, with no result: 95 s on 16 vCPUs (AMD EPYC)."]}